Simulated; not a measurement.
{"formula": "Mg8Pd2Au", "space_group": "C2/m", "property": "plasma frequency and Fermi velocity", "method": {"name": "r²SCAN", "program": "The DFT code and BoltzTraP2 26.3.1", "known_error": "In our tests on 28 metals, its plasma frequencies missed the measured ones by 13% in the median and were mostly too high, most of all in the magnets Fe and FeSn, at 1.7 and 2.6 times the measured."}, "notes": ["BoltzTraP2 interpolated the bands from 6344 irreducible k-points. The sums over the Fermi surface are at 300 K, without spin–orbit coupling. The plasma frequency is Drude's, unscreened. All electrons are taken to have one mean free path λ, which isn't calculated. Correlations that make electrons heavier are left out."], "structure": {"cell": {"a": 15.266, "b": 4.533, "c": 6.488, "beta": 111.31}, "sites": [["Mg", "4i", 0.1062, 0, 0.4478], ["Mg", "4i", 0.1687, 0, 0.9371], ["Mg", "4i", 0.3118, 0, 0.7304], ["Mg", "4i", 0.4754, 0, 0.2352], ["Pd", "4i", 0.316, 0, 0.3218], ["Au", "2a", 0, 0, 0]], "relaxed_in": "r²SCAN", "starting_structure": "a calculated one from the Alexandria database"}, "values": {"plasma_frequency_eV": 6.19, "rms_fermi_velocity_1e5_m_per_s": 9.05, "resistivity_times_mean_free_path_1e-16_ohm_m2": 12.3, "lowest_plasma_frequency_eV": 5.47, "highest_plasma_frequency_eV": 6.7, "resistivity_times_mean_free_path_along_best_axis_1e-16_ohm_m2": 10.8, "resistivity_times_mean_free_path_along_worst_axis_1e-16_ohm_m2": 15.4}, "ground_state": {"method": "r²SCAN", "program": "dft", "energy_above_hull_meV_per_atom": 28, "magnetic_order": "none"}, "notes_on_the_results": {"notes": ["The plasma frequency is 6.70 eV along c, 6.35 along b and 5.47 normal to the bc plane, with a root mean square of 6.19. On their own k-mesh, these sums have 0.34 states per eV and atom at the Fermi level.", "The resistivity times λ is 10.8 × 10⁻¹⁶ Ω m² at 3° from c, 11.6 along b and 15.4 at 3° from the normal to the bc plane, with a harmonic mean of 12.3."]}, "run_times": {"this_property": ["r²SCAN single point with band energies, 14 runs (11 atoms, 243 k-points): from 10 s (bands at 102 k-points) to 30 s (bands at 1,268 k-points) on 16 vCPUs (AMD EPYC), summing to 4.6 min.", "BoltzTraP2, band interpolation and Boltzmann transport, 4 runs (11 atoms, 6 bands): from 9 s (102 irreducible k-points) to 21 s (2,071 irreducible k-points) on 4 vCPUs (AMD EPYC), summing to 50 s.", "BoltzTraP2, band interpolation and Boltzmann transport (11 atoms, 6 bands, 6,344 irreducible k-points): 4.1 min on 32 vCPUs (AMD EPYC).", "Together these used 3.5 vCPU-hours."]}}